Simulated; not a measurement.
{"formula": "Y2Ni4AgGe3", "space_group": "P-4m2", "property": "optical response and colour of a metal", "method": {"name": "r²SCAN", "program": "dft", "known_error": "In our tests on 21 metals, its reflectance near 633 nm missed the measured one by 4 percentage points in the median, but by 19 to 28 in copper, TiN and AuAl₂, and in an earlier test by 38 in VN."}, "notes": ["The spectrum is that of independent particles, without local fields or spin–orbit coupling. The free electrons' damping isn't calculated, but taken as 0.1 eV. The transitions between bands are smeared by 0.1 eV, and their lifetimes, which would smooth peaks and dips, are left out.", "A reflectance is a flat surface's at normal incidence, and the colour is that of its mirror reflection in daylight. They and ε are means over polarisations. The film is free-standing and has that mean ε, and the sunlight is AM1.5G. The sphere is far smaller than the wavelength, and a value for a range is a mean over photon energy. The dip is the lowest clear local minimum from 390 to 750 nm, and its place is only rough.", "The lowest plasmon is taken as the first energy at which ε₁ rises through zero with an ε₂ under 2, or under 5 if that zero is sharp. The strongest peak of energy loss can lie far higher. Over 8 eV ε₁ often grazes zero, so the plasmon can be many eV wide, and another zero could have counted. Its energy hasn't been tested against measurement."], "structure": {"cell": {"a": 4.091, "c": 9.683}, "sites": [["Y", "2g", 0, 0.5, 0.244], ["Ni", "1a", 0, 0, 0], ["Ni", "1b", 0.5, 0.5, 0], ["Ni", "2g", 0, 0.5, 0.6399], ["Ag", "1c", 0.5, 0.5, 0.5], ["Ge", "1d", 0, 0, 0.5], ["Ge", "2g", 0, 0.5, 0.8755]], "relaxed_in": "r²SCAN", "starting_structure": "a guess, made by putting other elements into a known structure and scaling its cell"}, "values": {"unscreened_plasma_energy_of_free_electrons_eV": 4.36, "least_unscreened_plasma_energy_over_polarisations_eV": 3.9, "polarisation_of_plasmon_and_onset": "across c", "lowest_plasmon_eV": 15.15, "interband_onset_eV": null, "reflectance_percent": {"450 nm": 42, "550 nm": 53, "633 nm": 57, "650 nm": 56}, "permittivity_at_633_nm": {"ε1": -4.6, "ε2": 17}, "dip_in_reflectance": {"wavelength_nm": 410, "reflectance_percent": 36}, "interband_ε2": {"0.5 eV": 73, "0.75 eV": 36, "1 eV": 25, "1.25 eV": 18, "1.5 eV": 17, "2 eV": 16, "3 eV": 8.2, "5 eV": 7.1}, "plasmonic_quality_−ε1/ε2_at_633_nm": 0.27, "colour_CIELAB": {"L*": 78, "a*": 1, "b*": 12, "C*": 12}, "sunlight_absorbed_by_an_opaque_piece_percent": 41, "daylight_through_a_10_nm_film_percent": 34, "width_of_hyperbolic_range_eV": 0.0, "absorption_of_a_small_sphere_in_water_um2_per_um3": {"400 to 700 nm": 23, "700 to 1350 nm": 6.9}, "mean_interband_ε2_from_800_to_2500_nm": 30}, "ground_state": {"method": "r²SCAN", "program": "dft", "energy_above_hull_meV_per_atom": 70, "magnetic_order": "none"}, "notes_on_the_results": {"notes": ["The free electrons' plasma energy is 4.36 eV (4.6 across c and 3.9 along c). The plasmon is given for light polarised across c, where the crystal conducts best. That polarisation's ε₁ first rises through zero at 2.93 eV, but with an ε₂ of 9.1 that is too damped to count as a plasmon. The lowest zero that is sharp, or has little loss, is the plasmon at 15.15 eV.", "Up to 8 eV, the mean ε₂ of the transitions between bands has a local peak of 8.7 at 6.1 eV. For light polarised across c, the ε₂ of the transitions between bands is already over 1 at 0.3 eV, the lowest energy that is looked at, so no onset is given. A clear window, in which it stays under 1 just above the plasmon, is looked for only where the plasmon lies under 5 eV.", "At 633 nm, depending on the polarisation, it reflects 56% across c and 59% along c, a contrast of 4 points by the unrounded values.", "The absorption of a small sphere of it in water has no strong, clear peak between 0.5 and 5 eV, but rises to 55 μm² per μm³ by 5 eV. The sphere's plasmon needs ε₁ near −3.5 and a small ε₂.", "From 3.81 eV to 4.40 eV, ε₁ is negative for one polarisation and positive for another, and that is the widest of several such stretches. But to count as hyperbolic it has to be larger in size than ε₂ in both, and no such range is 0.05 eV wide. Within that stretch it comes nearest at 3.85 eV, where ε is 0.25 + 9.1i across c and −0.33 + 10i along c."]}, "run_times": {"this_property": ["r²SCAN single point with independent-particle optics (10 atoms, 384 k-points, 192-point k-mesh for the optics, 160 bands, k·p interpolation between the k-points): 92 s on 4 vCPUs (AMD EPYC)."]}}